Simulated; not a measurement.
{"formula": "CuAu6Zn8", "space_group": "R-3", "property": "electric field gradients and quadrupole couplings", "method": {"name": "r²SCAN", "program": "dft", "known_error": "These runs use's own PAW data, which differ from the ground state's."}, "notes": ["The gradients are for atoms at rest. Vzz is the tensor's principal value of largest size. A coupling is the size of eQVzz/h, for the isotope's tabulated quadrupole moment Q (Stone, IAEA, INDC(NDS)-0833, 2021). A site's number counts its element's sites in the structure's order.", "Spin–orbit coupling is left out, which can move the gradients at and beside Au. In our tests it moved some heavy elements' by next to nothing, and Bi's in Bi₂Se₃ by over half."], "caution": "Some of these results are doubtful; see the notes after them.", "structure": {"cell": {"a": 7.444, "c": 15.995}, "sites": [["Cu", "3a", 0, 0, 0], ["Au", "18f", 0.0002, 0.3349, 0.6108], ["Zn", "6c", 0, 0, 0.3358], ["Zn", "18f", 0.0011, 0.3307, 0.1181]], "relaxed_in": "r²SCAN", "starting_structure": "a calculated one from the Alexandria database"}, "values": {"sites": {"Cu": {"Vzz_1e21_V_per_m2": 2.05, "asymmetry": 0.0, "isotope": "63Cu", "quadrupole_coupling_size_MHz": 10.9, "highest_NQR_line_MHz": 5.46}, "Au": {"Vzz_1e21_V_per_m2": -5.59, "asymmetry": 0.46, "Vzz_axis": "at 15° to its shortest bond (to Zn)", "isotope": "197Au", "quadrupole_coupling_size_MHz": 73.9, "highest_NQR_line_MHz": 38.2}, "Zn1": {"Vzz_1e21_V_per_m2": 6.49, "asymmetry": 0.0, "isotope": "67Zn", "quadrupole_coupling_size_MHz": 19.1, "highest_NQR_line_MHz": 5.74}, "Zn2": {"Vzz_1e21_V_per_m2": -3.92, "asymmetry": 0.05, "isotope": "67Zn", "quadrupole_coupling_size_MHz": 11.5, "highest_NQR_line_MHz": 3.46}}}, "ground_state": {"method": "r²SCAN", "program": "dft", "energy_above_hull_meV_per_atom": 34, "magnetic_order": "none"}, "notes_on_the_results": {"notes": ["At Au, a coarser mesh of k-points changes the gradient by 9%.", "By Löwdin's projections in the DFT code, Au's d orbitals hold 9.78 electrons, and dxy + dx²−y² − (dxz + dyz)/2 − dz² is +0.01, with z along the axis of Vzz. These counts move charge from anions to cations, so they compare only between sites with like neighbours, and to about 0.03 electron. A positive imbalance makes Vzz more positive, but uneven p orbitals, which aren't counted, often outweigh it.", "The gradient at Au is less sure than the known error says. Those of linear gold(I) were 11 to 38% too small, and those of square-planar gold(III) up to 1.9 mm/s off, most of all where the measured one is near zero.", "At Cu, Zn1 and Zn2, a coarser mesh of k-points may change the gradient by up to a quarter, or by 0.04 × 10²¹ V/m² where it is small."]}, "run_times": {"this_property": ["r²SCAN single point with electric field gradients (15 atoms, 784 k-points): 89 s on 4 vCPUs (Intel Xeon).", "r²SCAN single point with electric field gradients on a coarser k-mesh as a check (15 atoms, 448 k-points): 86 s on 4 vCPUs (Intel Xeon).", "r²SCAN single point (15 atoms, 448 k-points): 17 s on 16 vCPUs (AMD EPYC).", "Together these used 16 vCPU-minutes."]}}